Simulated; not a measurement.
{"formula": "BaMgSb2", "space_group": "I4/mmm", "property": "optical response and colour of a metal", "method": {"name": "r²SCAN+rVV10", "program": "dft", "known_error": "In our tests on 21 metals, its reflectance near 633 nm missed the measured one by 4 percentage points in the median, but by 19 to 28 in copper, TiN and AuAl₂, and in an earlier test by 38 in VN."}, "notes": ["The spectrum is that of independent particles, without local fields or spin–orbit coupling. The free electrons' damping isn't calculated, but taken as 0.1 eV. The transitions between bands are smeared by 0.1 eV, and their lifetimes, which would smooth peaks and dips, are left out.", "A reflectance is a flat surface's at normal incidence, and the colour is that of its mirror reflection in daylight. They and ε are means over polarisations. The film is free-standing and has that mean ε, and the sunlight is AM1.5G. The sphere is far smaller than the wavelength, and a value for a range is a mean over photon energy. The dip is the lowest clear local minimum from 390 to 750 nm, and its place is only rough.", "The lowest plasmon is taken as the first energy at which ε₁ rises through zero with an ε₂ under 2, or under 5 if that zero is sharp. The strongest peak of energy loss can lie far higher."], "structure": {"cell": {"a": 4.544, "c": 24.833}, "sites": [["Ba", "4e", 0, 0, 0.1109], ["Mg", "4d", 0, 0.5, 0.25], ["Sb", "4c", 0, 0.5, 0], ["Sb", "4e", 0, 0, 0.3205]], "relaxed_in": "r²SCAN+rVV10", "starting_structure": "a calculated one from the Open Quantum Materials Database"}, "values": {"unscreened_plasma_energy_of_free_electrons_eV": 3.27, "least_unscreened_plasma_energy_over_polarisations_eV": 0.16, "polarisation_of_plasmon_and_onset": "across c", "lowest_plasmon_eV": 1.77, "interband_onset_eV": null, "width_of_clear_window_above_plasmon_eV": 0.0, "reflectance_percent": {"450 nm": 33, "550 nm": 24, "633 nm": 18, "650 nm": 19}, "permittivity_at_633_nm": {"ε1": 5.5, "ε2": 2.8}, "dip_in_reflectance": {"wavelength_nm": 630, "reflectance_percent": 18}, "interband_ε2": {"0.5 eV": 6.1, "0.75 eV": 9.7, "1 eV": 3.8, "1.25 eV": 2.5, "1.5 eV": 2.1, "2 eV": 2.7, "3 eV": 10, "5 eV": 8.8}, "colour_CIELAB": {"L*": 55, "a*": -1, "b*": -15, "C*": 15}, "sunlight_absorbed_by_an_opaque_piece_percent": 56, "daylight_through_a_10_nm_film_percent": 65, "width_of_hyperbolic_range_eV": 1.33, "absorption_of_a_small_sphere_in_water_um2_per_um3": {"400 to 700 nm": 8.5, "700 to 1350 nm": 16}, "mean_interband_ε2_from_800_to_2500_nm": 4.5}, "ground_state": {"method": "r²SCAN+rVV10", "program": "dft", "energy_above_hull_meV_per_atom": 8, "magnetic_order": "none"}, "notes_on_the_results": {"notes": ["The free electrons' plasma energy is 3.27 eV (4.0 across c and 0.2 along c). The plasmon is given for light polarised across c, where the crystal conducts best. With the transitions between bands, the lowest plasmon lies at 1.77 eV, where that polarisation's ε₁ rises through zero and ε₂, with the free electrons' part, is 2.2. With such a loss a zero counts only if its width is under a fifth of its energy, and this one's width is 0.34 eV. By axis, the lowest plasmons are: 1.77 eV across c and none under 8 eV along c.", "Up to 8 eV, the mean ε₂ of the transitions between bands has a local peak of 16 at 4.2 eV. For light polarised across c, the ε₂ of the transitions between bands is already over 1 at 0.3 eV, the lowest energy that is looked at, so no onset is given. It is over 1 at the plasmon, so no clear window, in which it would stay under 1, opens there.", "At 633 nm, by axis, ε is 2.1 + 2.2i across c and 12 + 4.0i along c. Depending on the polarisation, it reflects 12% across c and 32% along c, a contrast of 21 points by the unrounded values.", "Between 0.5 and 5 eV, a small sphere of it in water absorbs with its most prominent peak at 1.57 eV, where its cross-section for each volume is 47 μm² per μm³ and ε is −3.3 + 2.4i for the polarisation that absorbs most. By 5 eV that cross-section has risen further, to 61. The sphere's plasmon needs ε₁ near −3.5 and a small ε₂.", "From 0.3 eV, the lowest energy that is looked at, to 1.63 eV the crystal is hyperbolic: ε₁ is negative for one polarisation and positive for another, and in both larger in size than ε₂. The loss matters least at 0.54 eV, where ε is −83 + 17i across c and 10 + 0.06i along c. Its upper end is set by the negative ε₁, and just beyond it ε is −2.0 + 2.2i across c."]}, "run_times": {"this_property": ["r²SCAN+rVV10 single point with independent-particle optics (8 atoms, 256 k-points, 79 empty bands, k·p interpolation between the k-points): 29 min on 4 vCPUs (AMD EPYC)."]}}